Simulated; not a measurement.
{"formula": "Ba2VO4", "space_group": "P2_1/c", "property": "refractive index and optical absorption", "method": {"name": "r²SCAN+U by independent particles, moved to HSE06's gap, without excitons, local fields, phonons or spin–orbit coupling", "program": "dft", "known_error": "We have no test on magnets, and in our tests on 54 other crystals with direct gaps over 1.2 eV, it missed the refractive index measured below the gap by 3% on average."}, "notes": ["The onsets share the error of HSE06's gap. In our tests on seven magnetic oxides of Ti or V, HSE06's gap was 0.9 to 2.2 eV wider than the measured one.", "Coordinates of k are in the reciprocal axes of the conventional cell.", "The remaining notes are on the crystal's structure and ground state.", "r²SCAN+U can choose the wrong magnetic order, or give one to a crystal that really has none.", "A U can give moments to a compound with one d electron that really has none, as it does the metal SrVO₃, and VO₂, whose ions really pair."], "caution": "Some of these results are doubtful; see the notes after them.", "structure": {"cell": {"a": 6.128, "b": 7.69, "c": 11.645, "beta": 117.86}, "sites": [["Ba", "4e", 0.0266, 0.0043, 0.3029], ["Ba", "4e", 0.3154, 0.6564, 0.575], ["V", "4e", 0.3401, 0.2193, 0.5816], ["O", "4e", 0.142, 0.178, 0.1352], ["O", "4e", 0.2468, 0.174, 0.9268], ["O", "4e", 0.2904, 0.5078, 0.0824], ["O", "4e", 0.3357, 0.7405, 0.3313]], "relaxed_in": "r²SCAN+U (U = 1 eV on V)", "starting_structure": "a calculated one from the Materials Project"}, "values": {"refractive_index_at_long_wavelengths": 1.92, "electronic_permittivity": 3.7, "refractive_index_at_589_nm": 1.98, "refractive_index_at_589_nm_by_polarisation": {"at 12° from c": 1.96, "at 16° from a": 1.98, "along b": 1.99}, "birefringence_at_long_wavelengths": 0.036, "birefringence_at_589_nm": 0.027, "abbe_number": null, "onset_of_direct_absorption_at_1_per_μm_eV": 2.65, "onset_above_band_gap_eV": 0.09, "onset_of_direct_absorption_at_10_per_μm_eV": 5.89, "direct_absorption_at_589_nm_per_μm": 0, "efficiency_of_an_ideal_solar_cell_0.5_μm_thick_by_direct_absorption_percent": 7.0}, "ground_state": {"method": "r²SCAN+U", "program": "dft", "energy_above_hull_meV_per_atom": 0, "magnetic_order": "ferromagnetic", "kind_of_order_is_decided_in_this_method": false}, "notes_on_the_results": {"notes": ["Every transition is moved up by 1.55 eV, which makes the least direct gap 2.61 eV, as in HSE06. The band gap in HSE06 is 2.56 eV, and without phonons nothing is absorbed between the two.", "The transition across r²SCAN+U's least direct gap, at a point near k = (0.25, 0, 0.16), is forbidden or nearly so: its Kane energy 2|p|²/m is under 0.01 eV. No transition at that point up to 3.0 eV higher has a mean Kane energy of 1 eV.", "Some polarisation reaches 1 per μm at 2.63 eV, and at 2.72 eV all of them do, a spread of 0.09 eV.", "Up to 10 eV, the mean ε₂, smoothed, has peaks of 0.41 at 2.8 eV, 0.67 at 3.8 eV, 1.4 at 6.1 eV and 6.1 at 9.0 eV.", "The mean index rises by 0.0725 from 656 to 486 nm, for an Abbe number of 13.5, which doesn't count, since the crystal absorbs at or near those wavelengths.", "Sunlight (AM1.5G) offers 5.5 mA/cm² above the band gap of 2.56 eV, of which a film 500 nm thick on a mirror, with no reflection at its front, absorbs 3.4. With only the radiative loss of a perfect absorber with that gap, a film's efficiency would be 7.0%. That is as uncertain as the absorption near the edge.", "The shift exceeds the gap that it corrects, so the strength of the absorption near the edge is uncertain. Where that absorption is strong, the index is uncertain too, even at long wavelengths. In a magnet one shift for all transitions is crude, and those within an ion's own shell, which colour many such crystals, are missing.", "The remaining notes are on the crystal's structure and ground state.", "The lowest calculated mixture of competing phases rests on the fitted energy of V, with which that metal's compounds are usually off by 0.1 eV for each of its atoms, and seldom by over 0.3. Alloys and other metal-rich compounds of V are left out in r²SCAN+U, and one of them might lower the mixture.", "The magnetic order is undecided, since the lowest states are too close to rank with confidence.", "The gap depends on the order: in r²SCAN+U and on the same k-points, another state, with opposed spins and no net moment, has a gap that is 0.11 eV wider."]}, "run_times": {"this_property": ["HSE06 single point with band energies (28 atoms, 18 k-points, bands at 3 k-points, spin-polarised): 6.2 min on 16 vCPUs (AMD EPYC).", "r²SCAN+U single point with independent-particle optics, 2 runs (28 atoms, 96 k-points, spin-polarised): 86 s (1 k-point for the optics, 98 empty bands) and 76 min (157 empty bands) on 16 vCPUs.", "Together these used 22 vCPU-hours."]}}